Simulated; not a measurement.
{"formula": "BaTeSe3", "space_group": "P2_1/c", "property": "electric field gradients and quadrupole couplings", "method": {"name": "r²SCAN+rVV10", "program": "dft", "known_error": "In our tests on 74 crystals, 83 quadrupole couplings of various elements lay typically 10% from the measured ones, and within 25% four times in five, though small ones can be far off."}, "notes": ["The gradients are for atoms at rest. Vzz is the tensor's principal value of largest size. A coupling is the size of eQVzz/h, for the isotope's tabulated quadrupole moment Q (Stone, IAEA, INDC(NDS)-0833, 2021). A site's number counts its element's sites in the structure's order.", "Spin–orbit coupling is left out, which can move the gradients at and beside Te. In our tests it moved some heavy elements' by next to nothing, and Bi's in Bi₂Se₃ by over half."], "caution": "Some of these results are doubtful; see the notes after them.", "values": {"sites": {"Ba": {"Vzz_1e21_V_per_m2": 4.53, "asymmetry": 0.79, "Vzz_axis": "at 82° to its shortest bond (to Se)", "isotope": "137Ba", "quadrupole_coupling_size_MHz": 25.8, "highest_NQR_line_MHz": 14.2}, "Te": {"Vzz_1e21_V_per_m2": -51.7, "asymmetry": 0.26}, "Se1": {"Vzz_1e21_V_per_m2": 29.6, "asymmetry": 0.63}, "Se2": {"Vzz_1e21_V_per_m2": 41.9, "asymmetry": 0.01}, "Se3": {"Vzz_1e21_V_per_m2": 52.2, "asymmetry": 0.23}}}, "structure": {"cell": {"a": 4.718, "b": 15.308, "c": 8.34, "beta": 90.95}, "sites": [["Ba", "4e", 0.2031, 0.1725, 0.0902], ["Te", "4e", 0.2241, 0.5788, 0.8404], ["Se", "4e", 0.2159, 0.1137, 0.4892], ["Se", "4e", 0.2814, 0.7245, 0.6884], ["Se", "4e", 0.346, 0.5055, 0.3846]], "relaxed_in": "r²SCAN+rVV10", "starting_structure": "a calculated one from the Alexandria database"}, "ground_state": {"method": "r²SCAN+rVV10", "program": "dft", "energy_above_hull_meV_per_atom": 32, "magnetic_order": "none"}, "notes_on_the_results": {"notes": ["At Te, Se1, Se2 and Se3, a coarser mesh of k-points may change the gradient by up to a quarter, or by 0.04 × 10²¹ V/m² where it is small.", "The remaining notes are on the crystal's structure and ground state.", "Started from a learned potential's guess instead, DFT relaxes the crystal into another form, with space group Pnma and 28.75 Å³ per atom, which is 31 meV per atom lower.", "The crystal lies 32 meV per atom above another structure of this formula, one built by analogy with a form of BaTeS₃, in space group Pnma."]}, "run_times": {"this_property": ["r²SCAN+rVV10 single point with electric field gradients, 2 runs (20 atoms): 34 s (162 k-points) and 50 s (300 k-points) on 16 vCPUs (AMD EPYC)."]}}